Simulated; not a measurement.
{"formula": "KCuFeBr5", "space_group": "P1", "property": "altermagnetism and spin splitting", "method": {"name": "r²SCAN+U+rVV10 (U = 2.5 eV on Fe)", "program": "dft", "known_error": "Its classing of a given order agreed with a second analysis for all 137 antiferromagnets in our tests, so it is as sure as the calculated order and structure."}, "notes": ["These values belong to the calculated collinear order, which may well not be the real one, and another order would have others.", "The remaining notes are on the crystal's structure and ground state.", "r²SCAN binds monovalent Cu in halides too weakly against divalent Cu and the metal, by 0.3 to 0.5 eV for each Cu atom in our tests against measurement. So it makes the real CuCl, CuBr and CuI unstable, and halides with less Cu too stable.", "r²SCAN+U+rVV10 can choose the wrong magnetic order, or give one to a crystal that really has none.", "With a U, an order of the d orbitals can distort a crystal far more than it really does."], "caution": "The crystal's structure or ground state is in some doubt; see the notes after the results.", "structure": {"cell": {"a": 7.475, "b": 7.475, "c": 8.989, "alpha": 101.1, "beta": 101.12, "gamma": 104.06}, "sites": [["K", "1a", 0, 0, 0], ["K", "1a", 0.2843, 0.7161, 0.502], ["Cu", "1a", 0.6282, 0.3484, 0.7505], ["Cu", "1a", 0.6461, 0.363, 0.2519], ["Fe", "1a", 0.3375, 0.6625, 0.002], ["Fe", "1a", 0.9481, 0.0506, 0.4993], ["Br", "1a", 0.0537, 0.6015, 0.7984], ["Br", "1a", 0.2347, 0.1177, 0.7082], ["Br", "1a", 0.3383, 0.4149, 0.1436], ["Br", "1a", 0.3997, 0.9474, 0.2056], ["Br", "1a", 0.5674, 0.4334, 0.5021], ["Br", "1a", 0.5846, 0.6593, 0.8601], ["Br", "1a", 0.6957, 0.0471, 0.6417], ["Br", "1a", 0.7176, 0.2772, 0.0012], ["Br", "1a", 0.8836, 0.7655, 0.2924], ["Br", "1a", 0.9518, 0.3053, 0.3615]], "relaxed_in": "r²SCAN+U+rVV10 (U = 2.5 eV on Fe)", "starting_structure": "a calculated one from the Alexandria database"}, "values": {"is_altermagnet": false, "largest_spin_moment_within_a_sphere_μB": 3.63, "best_other_order_less_best_altermagnet_meV_per_magnetic_atom": -12}, "ground_state": {"method": "r²SCAN+U+rVV10", "program": "dft", "energy_above_hull_meV_per_atom": 59, "magnetic_order": "antiferromagnetic", "kind_of_order_is_decided_in_this_method": false}, "notes_on_the_results": {"notes": ["In the calculated order, spins are parallel out to 4.26 Å, and opposed in all of the Cu1–Fe2 pairs at 4.30 Å and in none of the Cu1–Cu2 pairs at 4.46 Å. An element's sites are numbered as they come in the structure. The real crystal's pattern can be another.", "It isn't an altermagnet, since a translation takes one spin's atoms to the other's, which makes the two spins' bands the same at every k-point. Of the orders that were searched, the best altermagnet lies 12 meV per Cu or Fe atom higher. That compares the best order of each sort on the structure and k-points of the search's rougher runs, and so leaves out what each gains by relaxing.", "The remaining notes are on the crystal's structure and ground state.", "The crystal's structure is within 0.1 Å of space group C2.", "The crystal's relaxation began in space group C2/c with 16 atoms in the primitive cell, and didn't keep that symmetry.", "The magnetic order is undecided, since the lowest states are too close to rank with confidence.", "The gap depends on the order: in r²SCAN+U+rVV10 and on the same k-points, another state, with a net moment of 5.0 μB per formula unit, has a gap that is 0.21 eV narrower.", "The crystal has moments on Cu, which has no U, and in our tests on such compounds the gap in r²SCAN+U+rVV10 was typically a third of HSE06's."]}}